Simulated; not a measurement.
{"formula": "Rb3BaMg2F9", "space_group": "P-3m1", "property": "spin–orbit splittings at the band edges", "method": {"name": "r²SCAN with spin–orbit coupling", "program": "dft", "known_error": "In our tests on 11 semiconductors with no atom heavier than tellurium, r²SCAN's split-off energies were typically 5% under the measured ones (in Carrier and Wei, arXiv:cond-mat/0403409), while its gaps are usually too narrow, and its spin splittings have had only one test against measurement (Sakano et al., arXiv:1205.3005)."}, "notes": ["The bands, and so the gap, were made self-consistent with spin–orbit coupling, with no atom moved.", "The crystal has an inversion, which with time reversal keeps every level twofold, so no band's spins are split.", "The remaining notes are on the crystal's structure and ground state.", "The gap of a halide in r²SCAN is typically 25 to 35% too narrow, by our tests."], "values": {"r²SCAN_gap_without_the_coupling_eV": 6.96, "r²SCAN_gap_with_the_coupling_eV": 6.95, "valence_top_at": "A", "conduction_bottom_at": "Γ", "valence_spin_splitting_meV": 0, "valence_spin_splitting_coefficient_α_eV_Å": 0, "conduction_spin_splitting_meV": 0, "conduction_spin_splitting_coefficient_α_eV_Å": 0}, "structure": {"cell": {"a": 5.989, "c": 8.016}, "sites": [["Rb", "1a", 0, 0, 0], ["Rb", "2d", "1/3", "2/3", 0.2843], ["Ba", "1b", 0, 0, 0.5], ["Mg", "2d", "1/3", "2/3", 0.8561], ["F", "3e", 0.5, 0, 0], ["F", "6i", 0.1793, 0.8207, 0.7131]], "relaxed_in": "r²SCAN", "starting_structure": "a calculated one from the Alexandria database"}, "ground_state": {"method": "r²SCAN", "program": "dft", "energy_above_hull_meV_per_atom": 60, "magnetic_order": "none"}, "notes_on_the_results": {"notes": ["Without the coupling, neither edge is a threefold level that lies clear of the other bands, so no split-off energy is given."]}, "run_times": {"this_property": ["r²SCAN+SOC single point with band energies (15 atoms, 36 k-points, with a search for the band edges over many further k-points): 11 s on 16 vCPUs (Intel Xeon)."]}}